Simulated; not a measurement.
{"formula": "SrYbF5", "space_group": "C2/c", "property": "magnetic ground state among collinear orders", "method": {"name": "r²SCAN", "program": "dft", "known_error": "On compounds of Ce, Yb and the actinides in our tests, it told rightly whether a magnet has a net moment or is an antiferromagnet in 29 of 41, and gave moments to 30 of 43 that have no magnetic order. Its competing phases and elements may have used any of our builds. Put on one zero, their energies agreed within 0.13 meV per atom in nine of ten, but about one magnetic run in fifty ended in another state."}, "notes": ["The moments are spins alone, and a site's is that within a sphere whose radius is about 0.4 of its atom's shortest bond.", "The values with spin–orbit coupling rest on a further run, with no atom moved and the spins started along c. All the others leave it out.", "r²SCAN binds trivalent Yb too weakly, by about 0.6 eV for each Yb atom beyond its usual error, and divalent YbCl₂ by 0.4, in our tests against measurement. It also puts Yb's filled 4f levels too high, which narrows the gap of a compound of divalent Yb or closes it.", "Beside the open 4f shell of trivalent Ce, Eu or Yb, the gap in r²SCAN usually opens at the 4f levels, and was 4 to 8 times too narrow in our tests on five oxides.", "With spin–orbit coupling a gap in r²SCAN is usually too narrow, so it needn't be nearer the real one than the gap without."], "caution": "Some of these results are doubtful; see the notes after them.", "structure": {"cell": {"a": 4.265, "b": 15.532, "c": 5.627, "beta": 93.24}, "sites": [["Sr", "4e", 0, 0.1756, 0.25], ["Yb", "4e", 0, 0.4245, 0.25], ["F", "4e", 0, 0.8784, 0.25], ["F", "8f", 0.01, 0.3116, 0.0032], ["F", "8f", 0.2327, 0.4623, 0.6015]], "relaxed_in": "r²SCAN", "starting_structure": "a guess, made by putting other elements into another crystal's structure, and relaxing or resizing it with learned potentials"}, "values": {"magnetic_order": "ferromagnetic", "kind_of_order_is_decided_in_this_method": false, "net_moment_μB_per_formula_unit": 1.0, "magnetisation_T": 0.13, "site_moments_μB": {"Yb": 0.97}, "with_spin_orbit": {"sizes_of_spin_moments_μB": {"Yb": 0.89}, "net_spin_moment_μB_per_formula_unit": 0.92}, "without_it_on_the_same_k_points": {"sizes_of_spin_moments_μB": {"Yb": 0.97}, "net_spin_moment_μB_per_formula_unit": 1.0}, "list_of_orders": [{"order": "spins opposed in none of the Yb–Yb pairs at 3.66 Å, none at 4.26 Å and all at 6.42 Å", "energy_meV_per_magnetic_atom": 0.0}, {"order": "parallel spins", "energy_meV_per_magnetic_atom": 0}, {"order": "spins opposed in half of the Yb–Yb pairs at 3.66 Å, none at 4.26 Å and half at 6.42 Å", "energy_meV_per_magnetic_atom": 0.0}, {"order": "spins opposed in none of the Yb–Yb pairs at 3.66 Å, all at 4.26 Å and half at 6.42 Å", "energy_meV_per_magnetic_atom": 0.1}]}, "ground_state": {"method": "r²SCAN", "program": "dft", "energy_above_hull_meV_per_atom": 0}, "notes_on_the_results": {"notes": ["By their coarse meshes of k-points, the list's energies can be several meV off.", "The lowest orders that were compared lie within 1 meV per magnetic atom of each other, so in this method the crystal would order only below about 10 K, if at all, unless other pairs of spins couple more strongly.", "The magnetic order is undecided, since the lowest states are too close to rank with confidence. One of them has opposed spins and no net moment, and the values are for another. The pairs that F bridges at over 140° are Yb–F–Yb at 4.26 Å (143°).", "This is the lowest state found from ten collinear starts. The list's distances and energies, per Yb, are from rougher runs with fewer k-points, on the structure relaxed from parallel spins. The list leaves out further states, from +0.1 up."]}}